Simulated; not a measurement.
{"formula": "Ba3LaB24", "space_group": "P4/mmm", "property": "surface energy and work function", "of": {"face": "(1 0 0)", "terminations": ["Ba3La, with 4 B at 0.86 Å beneath it as cut", "4 B, with 16 B at 1.25 Å beneath it as cut"]}, "method": {"name": "r²SCAN on a slab", "program": "dft", "known_error": "In our r²SCAN tests, work functions were 0.2 eV too low on average and up to 0.7 (37 faces of 16 crystals), and five elements' mean surface energies within 21% of measurement; compounds' are untested."}, "notes": ["The surface stress is rough: in our test on one face of a metal, it went from 0.8 to 1.9 N/m with the mesh and the thickness.", "The slab's two sides differ, so its energy and stress are their means, and any pair of numbers is in the order of the terminations.", "The slab is bare and stoichiometric. A learned potential (PET-OMat) chose its cut and starting positions, from which r²SCAN relaxed it, with its middle held. A reconstruction may have been missed, and no other thickness was tried."], "values": {"mean_surface_energy_J_per_m2": 2.31, "work_function_eV": [1.75, 3.63], "mean_tensile_surface_stress_averaged_over_directions_N_per_m": -0.9, "outer_atoms_move_out_from_slab_middle_A": [{"Ba": 0.0, "La": -0.38}, {"B": -0.33}]}, "structure": {"cell": {"a": 4.233, "c": 16.953}, "sites": [["Ba", "1a", 0, 0, 0], ["Ba", "2g", 0, 0, 0.2503], ["La", "1b", 0, 0, 0.5], ["B", "2h", 0.5, 0.5, 0.0518], ["B", "2h", 0.5, 0.5, 0.1999], ["B", "2h", 0.5, 0.5, 0.3031], ["B", "2h", 0.5, 0.5, 0.4508], ["B", "8t", 0.2047, 0.5, 0.1259], ["B", "8t", 0.2031, 0.5, 0.3777]], "relaxed_in": "r²SCAN", "starting_structure": "a guess, made by putting other elements into another crystal's structure, and relaxing or resizing it with learned potentials", "slab": {"atoms": 84, "thickness_A": 12.7, "surface_cell": {"a": 4.23, "b": 16.95, "gamma": 90.0}}}, "ground_state": {"method": "r²SCAN", "program": "dft", "energy_above_hull_meV_per_atom": 0, "magnetic_order": "none"}, "notes_on_the_results": {"notes": ["The cut breaks 50.2 Ba–B (3.11 to 3.14 Å), 16.7 La–B (3.08 to 3.11 Å) and 5.6 B–B (1.72 to 1.73 Å) bonds per nm², for the two new faces together."]}, "run_times": {"this_property": ["The learned potential PET-OMat, first guess at the structure, which DFT may not use (28 atoms): 14 s on 4 vCPUs (AMD EPYC).", "The learned potential PET-OMat, screening and relaxations of candidate slabs, 4 runs: from 1.8 min (at most 112 atoms, 1 face) to 5.2 min (at most 112 atoms, 10 faces) on 16 vCPUs (AMD EPYC), summing to 13 min.", "r²SCAN relaxation in a fixed cell, 5 runs (cell with vacuum): from 13 s (28 atoms, 81 k-points, 8 steps) to 2.2 min (140 atoms, 14 k-points, 9 steps) on 16 vCPUs, summing to 4.1 min.", "r²SCAN single point, 9 runs: from 9 s (28 atoms, 169 k-points, cell with vacuum) to 81 s (140 atoms, 30 k-points, cell with vacuum) on 16 vCPUs, summing to 6.4 min.", "Together these used 6.4 vCPU-hours.", "These runs were for 5 cuts of its faces together."]}}